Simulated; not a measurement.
{"formula": "LaHfNbO6", "space_group": "P-31c", "property": "spin–orbit splittings at the band edges", "method": {"name": "r²SCAN with spin–orbit coupling", "program": "dft", "known_error": "In our tests on 11 semiconductors with no atom heavier than tellurium, r²SCAN's split-off energies were typically 5% under the measured ones (in Carrier and Wei, arXiv:cond-mat/0403409), while its gaps are usually too narrow, and its spin splittings have had only one test against measurement (Sakano et al., arXiv:1205.3005)."}, "notes": ["The bands, and so the gap, were made self-consistent with spin–orbit coupling, with no atom moved.", "The crystal has an inversion, which with time reversal keeps every level twofold, so no band's spins are split.", "Coordinates of k are in the reciprocal axes of the conventional cell.", "The remaining notes are on the crystal's structure and ground state.", "In a wide-gap oxide of Ti, V, Nb, Ta, Mo or W, the gap in r²SCAN is typically 0 to 15% below the measured edge of absorption, by our tests."], "values": {"r²SCAN_gap_without_the_coupling_eV": 4.29, "r²SCAN_gap_with_the_coupling_eV": 4.26, "valence_top_at": "M", "conduction_bottom_at": "near k = (0.66, −0.32, 0.1)", "valence_spin_splitting_meV": 0, "valence_spin_splitting_coefficient_α_eV_Å": 0, "conduction_spin_splitting_meV": 0, "conduction_spin_splitting_coefficient_α_eV_Å": 0}, "structure": {"cell": {"a": 5.392, "c": 10.233}, "sites": [["La", "2b", 0, 0, 0], ["Hf", "2c", "1/3", "2/3", 0.25], ["Nb", "2d", "2/3", "1/3", 0.25], ["O", "12i", 0.0117, 0.3742, 0.6424]], "relaxed_in": "r²SCAN", "starting_structure": "a calculated one from the Alexandria database"}, "ground_state": {"method": "r²SCAN", "program": "dft", "energy_above_hull_meV_per_atom": 69, "magnetic_order": "none"}, "notes_on_the_results": {"notes": ["Without the coupling, neither edge is a threefold level that lies clear of the other bands, so no split-off energy is given."]}, "run_times": {"this_property": ["r²SCAN+SOC single point with band energies (18 atoms, 48 k-points, with a search for the band edges over many further k-points): 22 s on 16 vCPUs (AMD EPYC)."]}}